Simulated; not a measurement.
{"formula": "La2Pt4InSi3", "space_group": "P-4m2", "property": "plasma frequency and Fermi velocity", "method": {"name": "r²SCAN", "program": "The DFT code and BoltzTraP2 26.3.1", "known_error": "In our tests on 28 metals, its plasma frequencies missed the measured ones by 13% in the median and were mostly too high, most of all in the magnets Fe and FeSn, at 1.7 and 2.6 times the measured."}, "notes": ["BoltzTraP2 interpolated the bands from 660 irreducible k-points. The sums over the Fermi surface are at 300 K, without spin–orbit coupling. The plasma frequency is Drude's, unscreened. All electrons are taken to have one mean free path λ, which isn't calculated. Correlations that make electrons heavier are left out."], "structure": {"cell": {"a": 4.343, "c": 10.252}, "sites": [["La", "2g", 0, 0.5, 0.2451], ["Pt", "1a", 0, 0, 0], ["Pt", "1b", 0.5, 0.5, 0], ["Pt", "2g", 0, 0.5, 0.6458], ["In", "1c", 0.5, 0.5, 0.5], ["Si", "1d", 0, 0, 0.5], ["Si", "2g", 0, 0.5, 0.8794]], "relaxed_in": "r²SCAN", "starting_structure": "a calculated one from the Alexandria database"}, "values": {"plasma_frequency_eV": 4.28, "rms_fermi_velocity_1e5_m_per_s": 5.21, "resistivity_times_mean_free_path_1e-16_ohm_m2": 14.8, "lowest_plasma_frequency_eV": 2.19, "highest_plasma_frequency_eV": 5.01, "resistivity_times_mean_free_path_along_best_axis_1e-16_ohm_m2": 10.8, "resistivity_times_mean_free_path_along_worst_axis_1e-16_ohm_m2": 56.2}, "ground_state": {"method": "r²SCAN", "program": "dft", "energy_above_hull_meV_per_atom": 53, "magnetic_order": "none"}, "notes_on_the_results": {"notes": ["The plasma frequency is 5.01 eV in the ab plane and 2.19 along c, with a root mean square of 4.28. On their own k-mesh, these sums have 0.50 states per eV and atom at the Fermi level.", "The resistivity times λ is 10.8 × 10⁻¹⁶ Ω m² in the ab plane and 56.2 along c, with a harmonic mean of 14.8."]}, "run_times": {"this_property": ["r²SCAN single point with band energies (10 atoms, 256 k-points, bands at 50 k-points): 26 s on 4 vCPUs (AMD EPYC).", "r²SCAN single point with band energies, 6 runs (10 atoms, 256 k-points): from 13 s (bands at 126 k-points) to 31 s (bands at 320 k-points) on 16 vCPUs (AMD EPYC), summing to 2.3 min.", "BoltzTraP2, band interpolation and Boltzmann transport, 4 runs (10 atoms, 7 bands): from 3 s (50 irreducible k-points) to 7 s (660 irreducible k-points) on 4 vCPUs (AMD EPYC), summing to 18 s.", "Together these used 40 vCPU-minutes."]}}